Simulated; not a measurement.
{"formula": "Zr", "space_group": "P6_3/mmc", "property": "relaxed structure and ground state", "method": {"name": "revPBE", "program": "dft", "in_general": "The crystal is relaxed with density functional theory in a plane-wave PAW code, using revPBE, a GGA functional, with spin. DFT starts from a learned potential's guess (PET-MAD or PET-OMat) where that lies near the starting structure, and from the starting structure too where the guess goes far. A few collinear magnetic orders are tried wherever a moment survives, and the relaxation keeps the starting symmetry unless such an order lowers it. All this is at 0 K, for perfectly ordered crystals, without zero-point energy, spin–orbit coupling, a Hubbard U or long-range dispersion forces."}, "values": {"volume_Å3_per_atom": 23.8, "density_g_per_cm3": 6.37, "formation_energy_eV_per_atom": 0.0, "band_gap_eV": 0.0, "magnetic_order": "none"}, "structure": {"cell": {"a": 3.252, "c": 5.196}, "sites": [["Zr", "2c", "1/3", "2/3", 0.25]], "relaxed_in": "revPBE", "starting_structure": "a measured one from the Crystallography Open Database", "before_relaxation": {"space_group": "P6_3/mmc", "cell": {"a": 3.232, "c": 5.147}, "sites": [["Zr", "2c", "1/3", "2/3", 0.25]]}}, "measured": ["Measured at an unlisted temperature: a = 3.232 Å and c = 5.147 Å (Wyckoff, Crystal Structures, volume 1, 1963; COD 9008523). The relaxed volume is 2.2% larger."], "notes_on_the_results": {"notes": ["Relaxed Zr: space group P6_3/mmc, 2 atoms in the primitive cell, 23.80 Å³ per atom, 6.37 g/cm³", "Neighbours: Zr has 12 Zr (6 at 3.21 and 6 at 3.25 Å) [anticuboctahedron].", "Formation energy: 0.000 eV per atom, from hcp Zr (space group P6_3/mmc).", "Magnetism: no moments. No lower state came from starting with parallel or opposed spins.", "Band gap (revPBE): none, so it is a metal. The density of states at the Fermi level, averaged over about 0.1 eV, is 0.95 per eV per atom."]}, "run_times": {"this_calculation": ["revPBE single point, 7 runs: from 1 s (2 atoms, 1,352 k-points, light settings) to 13 s (4 atoms, 784 k-points, spin-polarised, light settings) on 4 vCPUs, summing to 37 s.", "revPBE relaxation, 2 runs (2 atoms): 5 s (2,250 k-points, 4 steps) and 8 s (5,200 k-points, 5 steps) on 4 vCPUs (AMD EPYC).", "revPBE single point with band energies (2 atoms, 1,152 k-points, bands at 326 k-points): 4 s on 4 vCPUs (AMD EPYC).", "Together these used 3.6 vCPU-minutes."]}}